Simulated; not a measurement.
{"material": "amorphous Al₆₀Zr₄₀ oxide", "family": "amorphous high-κ oxides", "design": {"base": "Al", "second": "Zr", "second_percent": 40, "third": null, "third_percent": 0, "fourth": null, "fourth_percent": 0, "nitrogen": 0}, "nominal_atomic_percent": {"Al": 22.22, "O": 62.96, "Zr": 14.81}, "method": "One cell of this glass, which learned potentials quenched from the melt and DFT then relaxed. One cell's values scatter about the glass's. Springs kept the hot anions from pairing. So fast a quench leaves more disorder than a real glass has, and the composition may really crystallise or unmix. VASP then calculated the cells in r²SCAN+rVV10 at one k-point, without spin. A cell counts as relaxed if no force is over 0.15 eV/Å. A learned potential proposes how the ions follow a strain or a field, and directions in which it slides are pinned. That can leave one cell's modulus a fifth too high. The moduli are Voigt's averages, an upper bound. Neighbours are counted within 1.32 times the cation's usual distance to its three nearest anions, and their means are over the cations. The mean bond length averages each kind of bond's median. The formation energy is from the elements' crystals and molecules, whose runs had their own cutoff and k-meshes, with no correction. The electrons' responses are plain r²SCAN's. The spectrum is of independent electrons on a finer mesh, with the empty bands raised by HSE06's shift. Tauc's line is fitted where α is 30,000 to 200,000 per cm, and no gap is given where it ends well below the cells' lowest transitions. The index is at 633 nm, from ε∞ in a finite field, with that spectrum's dispersion.", "check_against_measurements": {"summary": "Against measurements on dense films and bulk glasses of oxides and oxynitrides, this method's mean error, and its root-mean-square error in a change, were: density 1% low and 5% (45 cases); Young's modulus 18% low and 21% (29 cases); index 1% high and 3% (34 cases); dielectric constant κ 3% low and 37% (76 cases); Tauc gap 13% low and 23% (31 cases, and 1 with no value). Over amorphous materials of all sorts, they were 1% high and 2% for 50 bond lengths, and 1% high and 13% for 53 coordination numbers. No formation energy or thermal conductivity was compared.", "properties": {"density": {"bar": "met", "least_change_taken_as_resolved": "12%"}, "Young's modulus": {"bar": "missed, with an error in a change of 21% (23% among films), against a bar of 11% and 64% for predicting no change", "least_change_taken_as_resolved": "26%"}, "refractive index": {"bar": "missed, with an error in a change of 4.1% among films, against a bar of 3.5% and 19% for predicting no change", "least_change_taken_as_resolved": "7%"}, "dielectric constant κ": {"bar": "missed, with an error in a change of 37% (45% among films), against a bar of 15% and 90% for predicting no change", "least_change_taken_as_resolved": "57%"}, "Tauc gap": {"bar": "missed, with an error in a change of 23%, against a bar of 9% and 39% for predicting no change", "least_change_taken_as_resolved": "26%"}, "mean bond length": {"bar": "missed, with an error in a change of 2.7% among films, against a bar of 2% and 22% for predicting no change", "least_change_taken_as_resolved": "4%"}, "mean coordination number": {"bar": "missed, with an error in a change of 13% (15% among films), against a bar of 10% and 69% for predicting no change", "least_change_taken_as_resolved": "17%"}}}, "known_limit": "In the comparison with measurements, five of nine films with much La or Zr had a calculated κ of 1.6 to 1.8 times the measured one, though two of LaLuO₃ had a third too little. So a rise in κ that comes from adding either may not be real.", "atoms_in_the_cell": {"Al": 22, "O": 61, "Zr": 14}, "density_g_per_cm3": 4.208, "youngs_modulus_gpa": 135.629, "mean_coordination": 5.167, "mean_bond_length_angstrom": 1.957, "formation_energy_ev_per_atom": -3.394, "static_dielectric_constant": 15.502, "refractive_index": 1.911, "tauc_gap_ev": 5.384, "bulk_modulus_gpa": 104.79, "shear_modulus_gpa": 52.803, "electronic_dielectric_constant": 3.562, "hse06_gap_between_levels_at_gamma_ev": 5.227, "failures": [], "structure_from_the_learned_potential": {"cubic_cell_side_angstrom": 10.416, "positions_angstrom": {"Al": [[0.836, 5.609, 2.524], [1.479, 9.419, 9.749], [4.896, 6.567, 8.626], [10.362, 8.366, 7.617], [2.724, 4.675, 9.125], [4.767, 0.585, 2.526], [6.219, 6.098, 4.536], [2.105, 1.664, 9.436], [7.796, 9.584, 8.984], [7.456, 0.86, 1.285], [2.566, 7.099, 0.697], [9.201, 7.535, 3.844], [7.508, 0.775, 4.447], [7.428, 8.055, 1.171], [1.378, 7.133, 5.241], [4.604, 4.193, 6.573], [0.097, 5.21, 7.053], [9.746, 1.287, 7.78], [3.495, 5.25, 4.071], [0.227, 3.754, 9.714], [10.045, 7.878, 0.54], [4.696, 8.44, 2.445]], "O": [[8.82, 5.044, 7.559], [5.593, 7.53, 5.413], [2.327, 4.78, 2.879], [0.595, 7.991, 9.199], [0.419, 2.117, 8.942], [0.953, 9.719, 3.316], [1.757, 1.314, 0.731], [9.407, 2.425, 6.462], [4.344, 4.064, 1.152], [8.275, 3.455, 4.048], [3.654, 7.082, 2.06], [1.579, 4.0, 0.379], [9.293, 0.878, 4.186], [0.893, 6.751, 1.152], [0.438, 6.903, 6.725], [0.121, 9.629, 0.483], [1.05, 4.738, 8.442], [3.855, 1.805, 3.493], [5.852, 4.916, 9.705], [4.939, 9.699, 1.228], [6.267, 9.374, 8.116], [3.465, 3.932, 5.242], [7.887, 6.663, 4.681], [9.359, 8.629, 5.253], [5.57, 7.509, 10.183], [8.65, 8.397, 7.961], [6.768, 3.0, 7.963], [1.388, 1.54, 5.551], [9.02, 1.61, 1.6], [2.815, 8.699, 0.144], [3.254, 2.963, 9.214], [8.187, 0.757, 8.387], [6.242, 7.596, 2.38], [3.942, 5.209, 7.807], [1.117, 2.257, 3.019], [8.466, 7.252, 10.302], [4.292, 1.665, 1.1], [10.042, 4.399, 2.563], [6.596, 6.621, 7.85], [1.865, 8.798, 5.7], [7.071, 9.956, 5.685], [9.06, 4.203, 10.249], [5.252, 0.935, 9.181], [4.31, 0.13, 6.262], [8.966, 8.068, 2.167], [2.552, 0.084, 8.864], [0.114, 10.144, 7.328], [7.234, 5.322, 1.438], [3.035, 6.666, 5.006], [0.454, 4.54, 5.499], [6.875, 2.447, 0.779], [5.122, 5.397, 3.389], [7.547, 9.724, 0.358], [4.542, 2.474, 6.93], [6.751, 1.955, 5.513], [0.395, 6.772, 3.822], [4.295, 9.526, 3.733], [4.052, 8.059, 7.896], [6.632, 0.643, 2.873], [3.406, 6.053, 10.015], [6.076, 4.818, 5.793]], "Zr": [[6.097, 0.982, 7.24], [7.4, 8.094, 6.347], [10.256, 2.996, 4.465], [8.3, 3.731, 1.87], [0.322, 0.63, 2.018], [5.247, 5.83, 1.231], [0.381, 10.188, 5.146], [3.362, 1.815, 5.402], [5.252, 2.814, 10.051], [7.72, 5.597, 9.275], [7.68, 3.61, 6.32], [2.744, 2.896, 1.794], [3.934, 8.611, 5.829], [4.549, 9.442, 9.556]]}}, "structure_relaxed_by_dft": {"cubic_cell_side_angstrom": 10.395, "positions_angstrom": {"Al": [[0.831, 5.589, 2.508], [1.488, 9.411, 9.744], [4.912, 6.517, 8.652], [10.366, 8.358, 7.606], [2.704, 4.69, 9.152], [4.759, 0.594, 2.524], [6.196, 6.094, 4.515], [2.105, 1.662, 9.382], [7.793, 9.575, 8.956], [7.427, 0.852, 1.258], [2.565, 7.11, 0.72], [9.154, 7.508, 3.813], [7.489, 0.775, 4.431], [7.327, 7.982, 1.104], [1.36, 7.11, 5.216], [4.576, 4.174, 6.59], [0.101, 5.203, 7.029], [9.725, 1.305, 7.748], [3.47, 5.209, 4.086], [0.233, 3.763, 9.694], [10.004, 7.858, 0.55], [4.699, 8.421, 2.507]], "O": [[8.805, 5.029, 7.516], [5.571, 7.523, 5.395], [2.32, 4.761, 2.874], [0.626, 7.979, 9.179], [0.426, 2.139, 8.896], [0.963, 9.695, 3.3], [1.729, 1.323, 0.694], [9.375, 2.421, 6.422], [4.345, 4.032, 1.139], [8.252, 3.483, 4.054], [3.65, 7.08, 2.084], [1.598, 4.044, 0.36], [9.271, 0.881, 4.15], [0.895, 6.746, 1.152], [0.417, 6.896, 6.699], [0.112, 9.607, 0.482], [1.048, 4.751, 8.422], [3.858, 1.835, 3.472], [5.814, 4.934, 9.665], [4.97, 9.651, 1.262], [6.27, 9.352, 8.089], [3.438, 3.901, 5.258], [7.871, 6.619, 4.685], [9.323, 8.607, 5.218], [5.678, 7.494, 10.242], [8.651, 8.395, 7.941], [6.747, 3.025, 7.946], [1.378, 1.542, 5.508], [8.989, 1.609, 1.575], [2.827, 8.709, 0.175], [3.247, 2.968, 9.204], [8.17, 0.769, 8.355], [6.232, 7.554, 2.446], [3.916, 5.201, 7.815], [1.124, 2.24, 2.994], [8.465, 7.209, 10.251], [4.273, 1.627, 1.074], [10.029, 4.364, 2.546], [6.59, 6.612, 7.838], [1.849, 8.772, 5.699], [7.065, 9.944, 5.671], [9.044, 4.19, 10.232], [5.26, 0.928, 9.167], [4.307, 0.118, 6.274], [8.906, 8.023, 2.134], [2.56, 0.08, 8.835], [0.114, 10.138, 7.298], [7.22, 5.319, 1.421], [3.023, 6.637, 5.012], [0.497, 4.532, 5.482], [6.85, 2.448, 0.759], [5.093, 5.348, 3.399], [7.527, 9.695, 0.339], [4.523, 2.456, 6.941], [6.709, 1.963, 5.479], [0.375, 6.752, 3.8], [4.271, 9.54, 3.756], [4.075, 8.026, 7.944], [6.623, 0.665, 2.859], [3.443, 6.071, 10.029], [6.027, 4.82, 5.79]], "Zr": [[6.09, 0.978, 7.22], [7.392, 8.075, 6.338], [10.259, 3.0, 4.446], [8.269, 3.715, 1.867], [0.307, 0.627, 2.008], [5.222, 5.802, 1.264], [0.364, 10.16, 5.125], [3.364, 1.789, 5.387], [5.251, 2.821, 9.99], [7.708, 5.568, 9.241], [7.651, 3.624, 6.268], [2.747, 2.868, 1.773], [3.915, 8.579, 5.883], [4.568, 9.431, 9.573]]}}, "run_times": ["melt and quench on the learned potential PET-MAD-S 1.6 (with VASP's single points, to correct its pressure), 6 runs (97 to 100 atoms): 4,311 to 6,505 s each on 4 vCPUs (AMD EPYC).", "r²SCAN+rVV10 relaxation in VASP, 6 runs (97 to 100 atoms): 360 to 497 s each on 16 vCPUs (AMD EPYC).", "r²SCAN response to a field in VASP, 4 runs (97 to 100 atoms): 655 to 1,665 s each on 16 vCPUs (AMD EPYC, Intel Xeon).", "r²SCAN+rVV10 force constants in VASP, 4 runs (97 to 100 atoms): 388 to 711 s each on 16 vCPUs (AMD EPYC).", "r²SCAN+rVV10 elastic constants in VASP, 6 runs (97 to 100 atoms): 600 to 1,124 s each on 16 vCPUs (AMD EPYC, Intel Xeon).", "HSE06 levels in VASP, 4 runs (97 to 100 atoms): 136 to 235 s each on 16 vCPUs (AMD EPYC).", "r²SCAN optical spectrum in VASP, 4 runs (97 to 100 atoms): 742 to 941 s each on 16 vCPUs (AMD EPYC, Intel Xeon)."]}